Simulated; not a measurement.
{"formula": "Mg3Pd3AgZn2", "space_group": "P-62m", "property": "relaxed structure and formation energy", "method": {"name": "r²SCAN", "program": "dft", "known_error": "On alloys and other crystals with few anions or none in our tests, it missed measured formation enthalpies by 0.05 eV per atom and volumes by 1.5% on average. Its competing phases and elements may have used any of our builds. Put on one zero, their energies agreed within 0.13 meV per atom in nine of ten, but about one magnetic run in fifty ended in another state."}, "notes": ["A learned potential took the relaxation's first steps, and DFT finished it. No distortion of lower symmetry was looked for, except any that an order of spins or orbitals brings, so the crystal may be unstable against one.", "The hull is built from a list of measured and predicted phases of these elements, in the same method. Most of those were relaxed by a learned potential and then loosely by DFT, which in a few left the potential's cell as it was.", "In our tests the cohesive energies of 22 transition metals missed by 0.4 eV per atom on average, and a compound carries its elements' errors in proportion.", "The states at the Fermi level are averaged over about 0.1 eV.", "Our list of phases has no other structure of this formula, so none was compared."], "values": {"formation_energy_eV_per_atom": -0.425, "energy_above_hull_meV_per_atom": 104, "cohesive_energy_eV_per_atom": 3.01, "band_gap_eV": 0.0, "states_at_fermi_level_per_eV_per_atom": 0.31, "unenhanced_sommerfeld_coefficient_mJ_per_K2_per_mol_of_atoms": 0.73, "density_g_per_cm3": 7.43, "volume_Å3_per_atom": 15.66, "magnetic_order": "none", "dimensions_of_bonding": 3, "is_polar": false, "nearest_neighbours_Å": {"Mg–Zn": 2.64, "Mg–Ag": 2.68, "Pd–Zn": 2.75}, "neighbours": {"Mg": "2 Zn at 2.64 Å, 2 Ag at 2.68 Å, 6 Pd (2 at 2.79 and 4 at 2.99 Å) and 2 Mg at 2.88 Å [anticuboctahedron]", "Pd": "4 Zn at 2.75 Å, 6 Mg (2 at 2.79 and 4 at 2.99 Å), 1 Ag at 2.87 Å and 2 Pd at 2.88 Å", "Ag": "6 Mg at 2.68 Å, 3 Pd at 2.87 Å and 2 Ag at 2.88 Å", "Zn": "3 Mg at 2.64 Å, 6 Pd at 2.75 Å and 2 Zn at 2.88 Å"}, "lowest_mixture_of_other_formulas": [{"formula": "MgPd2Zn", "space_group": "P4/mmm", "share_of_atoms": 0.392, "formation_energy_eV_per_atom": -0.67, "structure_is_from": "OQMD"}, {"formula": "Mg2PdZn3", "space_group": "R-3m", "share_of_atoms": 0.248, "formation_energy_eV_per_atom": -0.409, "structure_is_from": "Alexandria"}, {"formula": "Mg5Pd4Ag", "space_group": "P4/mmm", "share_of_atoms": 0.24, "formation_energy_eV_per_atom": -0.617, "structure_is_from": "Alexandria"}, {"formula": "Mg3Ag8", "space_group": "C2/m", "share_of_atoms": 0.12, "formation_energy_eV_per_atom": -0.133, "structure_is_from": "Alexandria"}], "energy_above_that_mixture_meV_per_atom": 104}, "structure": {"cell": {"a": 7.515, "c": 2.881}, "sites": [["Mg", "3f", 0.3002, 0, 0], ["Pd", "3g", 0.6183, 0, 0.5], ["Ag", "1b", 0, 0, 0.5], ["Zn", "2c", "1/3", "2/3", 0]], "relaxed_in": "r²SCAN", "before_relaxation": {"source": "a calculated one from the Alexandria database", "space_group": "P-62m", "cell": {"a": 7.586, "c": 2.92}, "sites": [["Mg", "3f", 0.2989, 0, 0], ["Pd", "3g", 0.6161, 0, 0.5], ["Ag", "1b", 0, 0, 0.5], ["Zn", "2c", "1/3", "2/3", 0]]}}, "notes_on_the_results": {"notes": ["The formation energy is relative to hcp Mg, fcc Pd (ferromagnetic in r²SCAN, unlike the real metal; the moments lower that metal by about 10 meV per Pd atom), fcc Ag and hcp Zn.", "No lower state came from starting with parallel spins."]}, "run_times": {"relaxation_and_ground_state": ["The learned potential PET-MAD, first guess at the structure, which DFT may not use (9 atoms): 12 s on 4 vCPUs (AMD EPYC).", "r²SCAN single point, 5 runs (9 atoms): from 10 s (300 k-points, spin-polarised, light settings) to 25 s (833 k-points) on 4 vCPUs, summing to 86 s.", "r²SCAN relaxation (9 atoms, 325 k-points, 5 steps): 23 s on 4 vCPUs (Intel Xeon).", "r²SCAN single point with band energies (9 atoms, 378 k-points, bands at 164 k-points): 9 s on 16 vCPUs (AMD EPYC).", "Together these used 10 vCPU-minutes."]}}